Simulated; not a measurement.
{"formula": "Ba2CoF6", "space_group": "C2/m", "property": "electric field gradients and quadrupole couplings", "method": {"name": "r²SCAN+U (U = 2.3 eV on Co)", "program": "dft", "known_error": "In our tests on 74 crystals, none a known magnet or with a U, 83 quadrupole couplings lay typically 10% from the measured ones, but small ones can be far off, and in four salts with nearly degenerate d orbitals Fe's Mössbauer splittings were mostly 1.6 to 3 times too large."}, "notes": ["The gradients are for atoms at rest. Vzz is the tensor's principal value of largest size. A coupling is the size of eQVzz/h, for the isotope's tabulated quadrupole moment Q (Stone, IAEA, INDC(NDS)-0833, 2021). A site's number counts its element's sites in the structure's order.", "The gradients are those of the magnetic state, whose order, uneven filling of the orbitals or slight distortion can give a site a gradient or an asymmetry that the structure's symmetry forbids. Where it makes a site's atoms differ, the largest is given. An NQR line leaves out the hyperfine field of that order, which would split it.", "The remaining notes are on the crystal's structure and ground state.", "In our tests on five chlorides and bromides, the gap in r²SCAN with a U was up to 1.5 eV too narrow. We have tested no fluoride, whose gap may be several eV too narrow.", "r²SCAN+U can choose the wrong magnetic order, or give one to a crystal that really has none.", "With a U, an order of the d orbitals can distort a crystal far more than it really does."], "caution": "The crystal's structure or ground state is in some doubt; see the notes after the results.", "structure": {"cell": {"a": 10.126, "b": 5.67, "c": 6.056, "beta": 126.29}, "sites": [["Ba", "4i", 0.247, 0, 0.7452], ["Co", "2a", 0, 0, 0], ["F", "4i", 0.2405, 0, 0.3086], ["F", "8j", 0.0346, 0.2449, 0.7991]], "relaxed_in": "r²SCAN+U (U = 2.3 eV on Co)", "starting_structure": "a calculated one from the Alexandria database"}, "values": {"sites": {"Ba": {"Vzz_1e21_V_per_m2": 5.62, "asymmetry": 0.69, "isotope": "137Ba", "quadrupole_coupling_size_MHz": 32.1, "highest_NQR_line_MHz": 17.3}, "Co": {"Vzz_1e21_V_per_m2": 11.0, "asymmetry": 0.01, "Vzz_axis": "along a", "isotope": "59Co", "quadrupole_coupling_size_MHz": 111, "highest_NQR_line_MHz": 23.8}, "F1": {"Vzz_1e21_V_per_m2": 2.53, "asymmetry": 0.38}, "F2": {"Vzz_1e21_V_per_m2": 2.4, "asymmetry": 0.09}}}, "ground_state": {"method": "r²SCAN+U", "program": "dft", "energy_above_hull_meV_per_atom": 62, "magnetic_order": "antiferromagnetic", "kind_of_order_is_decided_in_this_method": false}, "notes_on_the_results": {"notes": ["By Löwdin's projections, Co's d orbitals hold 7.22 electrons, and dxy + dx²−y² − (dxz + dyz)/2 − dz² is +0.42, with z along the axis of Vzz. These counts move charge from anions to cations, so they compare only between sites with like neighbours, and to about 0.03 electron. A positive imbalance makes Vzz more positive, but uneven p orbitals, which aren't counted, often outweigh it.", "The remaining notes are on the crystal's structure and ground state.", "The crystal's relaxation began in space group I4/mmm with 9 atoms in the primitive cell, and didn't keep that symmetry.", "Another structure of this formula, one built by analogy with a form of Ba₂CuF₆, in space group Cmce, lies 61 meV per atom below the crystal.", "Another structure of this formula, one from the Materials Project in space group I4/mmm, lies 55 meV per atom below the crystal.", "The magnetic order is undecided, since the lowest states are too close to rank with confidence.", "The gap depends on the order: in r²SCAN+U and on the same k-points, another state, with a net moment of 3.0 μB per formula unit, has a gap that is 0.07 eV narrower.", "The electrons with a U may settle in several states, and this is the lowest that a search found in this cell."]}, "run_times": {"this_property": ["r²SCAN+U single point with electric field gradients (18 atoms, 150 k-points, spin-polarised): 39 s on 16 vCPUs (Intel Xeon).", "r²SCAN+U single point (18 atoms, 150 k-points, spin-polarised): 60 s on 16 vCPUs (Intel Xeon).", "Together these used 26 vCPU-minutes."]}}